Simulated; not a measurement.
{"formula": "UI3Cl", "space_group": "C2/m", "property": "band gap", "method": {"name": "HSE06, without phonons or spin–orbit coupling", "program": "dft", "known_error": "We have no test on such magnets, and in our tests on four magnetic dioxides of actinides HSE06 missed the measured gap by 0.3 eV on average."}, "notes": ["The least direct gap is taken within one spin.", "Spin–orbit coupling, which is left out, splits a partly filled f shell, and may change this gap markedly.", "Coordinates of k are in the reciprocal axes of the conventional cell.", "The remaining notes are on the crystal's structure and ground state.", "A partly filled 5f shell has several states in r²SCAN, and a calculation can end in one that is up to 0.1 eV per atom above the lowest, with another gap and another ranking of the magnetic orders.", "The ground state's moments on uranium are the spins alone, without the orbital moments that spin–orbit coupling brings. The real moments on uranium, and their order, may be quite different, or they may vanish.", "r²SCAN puts the filled 5f levels of uranium too high and the empty ones too low, so the real gap may be much wider than r²SCAN's, as it was by 1.5 to 2 eV in our tests of three dioxides.", "r²SCAN+rVV10 can choose the wrong magnetic order, or give one to a crystal that really has none."], "caution": "The crystal's structure or ground state is in some doubt; see the notes after the results.", "values": {"band_gap_eV": 1.98, "gap_type": "indirect", "valence_top_at": "zone-boundary point k = (0, 0, 0.5)", "conduction_bottom_at": "Γ", "least_direct_gap_eV": 2.06, "least_direct_gap_at": "Γ", "band_gap_with_spin_orbit_eV": null}, "structure": {"cell": {"a": 11.968, "b": 9.473, "c": 6.91, "beta": 101.8}, "sites": [["U", "4i", 0.1987, 0, 0.4331], ["I", "4i", 0.0751, 0, 0.7779], ["I", "8j", 0.1313, 0.3027, 0.2805], ["Cl", "4i", 0.3358, 0, 0.2067]], "relaxed_in": "r²SCAN+rVV10", "starting_structure": "a calculated one, made by putting other elements into a structure from the Materials Project or the Crystallography Open Database and relaxing it with the learned potential PET-OMat"}, "ground_state": {"method": "r²SCAN+rVV10", "program": "dft", "energy_above_hull_meV_per_atom": 10, "band_gap_eV": 0.77, "band_gap_with_spin_orbit_eV": 0.64, "magnetic_order": "ferromagnetic", "kind_of_order_is_decided_in_this_method": false}, "notes_on_the_results": {"notes": ["Both edges belong to the majority spin.", "HSE06 with spin–orbit coupling isn't set up here for magnets. The change that the coupling makes in r²SCAN+rVV10 would leave a gap of 1.85 eV, but what it does to this partly filled shell there needn't hold in HSE06.", "The remaining notes are on the crystal's structure and ground state.", "The magnetic order is undecided, since the lowest states are too close to rank with confidence.", "The magnetic order is in doubt, since the runs that ranked the orders may have filled the orbitals differently."]}, "run_times": {"this_property": ["HSE06 single point with band energies, 2 runs (10 atoms, 3×3×3 k-mesh, bands at 6 k-points, spin-polarised): 3.5 to 3.8 min each on 16 vCPUs (AMD EPYC).", "PBEsol+U single point, 2 runs (10 atoms, 9 k-points, spin-polarised): 17 s to 2.0 min each on 4 vCPUs (Intel Xeon).", "PBEsol+U search for the lowest filling of the orbitals (10 atoms, 9 k-points, spin-polarised, light settings): 7.3 min on 4 vCPUs (Intel Xeon).", "Together these used 2.6 vCPU-hours."]}}